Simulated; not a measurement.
{"formula": "SrLaMnWO6", "space_group": "I-4", "property": "electric field gradients and quadrupole couplings", "method": {"name": "r²SCAN+U (U = 1.7 eV on Mn and 3 eV on W)", "program": "dft", "known_error": "In our tests on 74 crystals, none a known magnet or with a U, 83 quadrupole couplings lay typically 10% from the measured ones, but small ones can be far off, and in four salts with nearly degenerate d orbitals Fe's Mössbauer splittings were mostly 1.6 to 3 times too large."}, "notes": ["The gradients are for atoms at rest. Vzz is the tensor's principal value of largest size. A coupling is the size of eQVzz/h, for the isotope's tabulated quadrupole moment Q (Stone, IAEA, INDC(NDS)-0833, 2021). A site's number counts its element's sites in the structure's order.", "Spin–orbit coupling is left out, which can move the gradients at and beside W. In our tests it moved some heavy elements' by next to nothing, and Bi's in Bi₂Se₃ by over half.", "We haven't compared a gradient at W with measurement, so the known error doesn't cover it.", "The gradients are those of the magnetic state, whose order, uneven filling of the orbitals or slight distortion can give a site a gradient or an asymmetry that the structure's symmetry forbids. Where it makes a site's atoms differ, the largest is given. An NQR line leaves out the hyperfine field of that order, which would split it.", "The remaining notes are on the crystal's structure and ground state.", "The gap in r²SCAN+U may be too narrow, but a U on Mo or W can also open a gap in a crystal that is really a metal.", "The magnetic orders were compared without spin–orbit coupling, which is strong on W, and can change which is lowest.", "r²SCAN+U can choose the wrong magnetic order, or give one to a crystal that really has none."], "caution": "Some of these results are doubtful; see the notes after them.", "structure": {"cell": {"a": 5.733, "c": 8.002}, "sites": [["Sr", "2a", 0, 0, 0], ["La", "2b", 0, 0, 0.5], ["Mn", "2c", 0, 0.5, 0.25], ["W", "2d", 0, 0.5, 0.75], ["O", "4f", 0, 0.5, 0.5123], ["O", "8g", 0.1792, 0.1978, 0.7379]], "relaxed_in": "r²SCAN+U (U = 1.7 eV on Mn and 3 eV on W)", "starting_structure": "a calculated one from the Materials Project"}, "values": {"sites": {"Sr": {"Vzz_1e21_V_per_m2": -8.88, "asymmetry": 0.0, "isotope": "87Sr", "quadrupole_coupling_size_MHz": 65.5, "highest_NQR_line_MHz": 10.9}, "La": {"Vzz_1e21_V_per_m2": -25.5, "asymmetry": 0.0, "isotope": "139La", "quadrupole_coupling_size_MHz": 127, "highest_NQR_line_MHz": 27.2}, "Mn": {"Vzz_1e21_V_per_m2": -0.99, "asymmetry": 0.0, "Vzz_axis": "along c (towards a neighbouring O)", "isotope": "55Mn", "quadrupole_coupling_size_MHz": 7.89, "highest_NQR_line_MHz": 2.37}, "W": {"Vzz_1e21_V_per_m2": 3.11, "asymmetry": 0.0}, "O1": {"Vzz_1e21_V_per_m2": 1.29, "asymmetry": 0.28, "isotope": "17O", "quadrupole_coupling_size_MHz": 0.801, "highest_NQR_line_MHz": 0.237}, "O2": {"Vzz_1e21_V_per_m2": -3.52, "asymmetry": 0.89, "isotope": "17O", "quadrupole_coupling_size_MHz": 2.18, "highest_NQR_line_MHz": 0.587}}}, "ground_state": {"method": "r²SCAN+U", "program": "dft", "energy_above_hull_meV_per_atom": 47, "magnetic_order": "antiferromagnetic"}, "notes_on_the_results": {"notes": ["By Löwdin's projections, Mn's d orbitals hold 5.24 electrons, and dxy + dx²−y² − (dxz + dyz)/2 − dz² is +0.01, with z along the axis of Vzz. These counts move charge from anions to cations, so they compare only between sites with like neighbours, and to about 0.03 electron. A positive imbalance makes Vzz more positive, but uneven p orbitals, which aren't counted, often outweigh it.", "Where the asymmetry is near 1, Vzz's sign and axis say little.", "The remaining notes are on the crystal's structure and ground state.", "The lowest calculated mixture of competing phases rests on the fitted energy of W, with which that metal's compounds are usually off by 0.1 eV for each of its atoms, and seldom by over 0.3. Alloys and other metal-rich compounds of W are left out in r²SCAN+U, and one of them might lower the mixture.", "The electrons with a U may settle in several states, and this is the lowest that a search found in this cell."]}, "run_times": {"this_property": ["r²SCAN+U single point with electric field gradients (20 atoms, 150 k-points, spin-polarised): 34 s on 16 vCPUs (AMD EPYC).", "r²SCAN+U single point (20 atoms, 150 k-points, spin-polarised): 47 s on 16 vCPUs (AMD EPYC).", "Together these used 22 vCPU-minutes."]}}